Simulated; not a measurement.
{"formula": "BiPuO4", "space_group": "I4_1/amd", "property": "relaxed structure and formation energy", "method": {"name": "r²SCAN", "program": "dft", "known_error": "On compounds of Pa to Cm in our tests, with or without rVV10, it missed over 50 measured formation enthalpies by 0.07 to 0.08 eV per atom and 147 volumes by 2.2% on average."}, "notes": ["A learned potential took the relaxation's first steps, and DFT finished it. No distortion of lower symmetry was looked for, except any that an order of spins or orbitals brings, so the crystal may be unstable against one.", "The values with spin–orbit coupling rest on a further run, with no atom moved and the spins started along c. All the others leave it out. With Pa to Cm we haven't tested the coupling's effect on the formation energy against measurement, and it can differ much between functionals and between programs.", "The hull is built from a list of measured and predicted phases of these elements, in the same method. Most of those were relaxed by a learned potential and then loosely by DFT, which in a few left the potential's cell as it was.", "In our tests the cohesive energies of Th to Cm missed by up to 1 eV per atom.", "Without spin–orbit coupling, which lowers free atoms of Tl, Pb, Bi and Po, the cohesive energy is too high.", "The density takes Pu's mass number as 244.", "The states at the Fermi level are averaged over about 0.1 eV.", "A partly filled 5f shell has several states in r²SCAN, and a calculation can end in one that is up to 0.1 eV per atom above the lowest, with another gap and another ranking of the magnetic orders.", "The moments on plutonium are the spins alone, without the orbital moment, which opposes the spin and is usually as large or larger. The real moments on plutonium, and their order, may be quite different, or they may vanish.", "Plutonium has no stable isotope, so this crystal is radioactive.", "r²SCAN can give a metal moments that are too large, or that the real one lacks, and can choose the wrong order."], "structure": {"origin_choice": 2, "cell": {"a": 5.427, "c": 10.792}, "sites": [["Bi", "4a", 0, 0.75, 0.125], ["Pu", "4b", 0, 0.25, 0.375], ["O", "16f", 0.2672, 0, 0]], "relaxed_in": "r²SCAN", "before_relaxation": {"source": "a calculated one, made by putting other elements into a structure from the Materials Project or the Crystallography Open Database and relaxing it with the learned potential PET-OMat", "space_group": "I4_1/amd", "origin_choice": 2, "cell": {"a": 5.473, "c": 10.803}, "sites": [["Bi", "4a", 0, 0.75, 0.125], ["Pu", "4b", 0, 0.25, 0.375], ["O", "16f", 0.2702, 0, 0]]}}, "values": {"formation_energy_eV_per_atom": -2.315, "energy_above_hull_meV_per_atom": 33, "cohesive_energy_eV_per_atom": 5.13, "band_gap_eV": 0.0, "states_at_fermi_level_per_eV_per_atom": 0.26, "unenhanced_sommerfeld_coefficient_mJ_per_K2_per_mol_of_atoms": 0.61, "density_g_per_cm3": 10.8, "volume_Å3_per_atom": 13.24, "magnetic_order": "ferromagnetic", "kind_of_order_is_decided_in_this_method": true, "net_moment_μB_per_formula_unit": 3.0, "formation_energy_with_spin_orbit_eV_per_atom": -2.264, "band_gap_with_spin_orbit_eV": 0.0, "states_at_fermi_level_with_spin_orbit_per_eV_per_atom": 0.29, "dimensions_of_bonding": 3, "is_polar": false, "nearest_neighbours_Å": {"Pu–O": 2.29, "Bi–O": 2.4}, "neighbours": {"Bi": "8 O at 2.40 Å [BiO₈ cube]", "Pu": "8 O at 2.29 Å [PuO₈ cube]", "O": "2 Pu at 2.29 Å and 2 Bi at 2.40 Å"}, "shortest_distances_of_other_pairs_Å": {"Bi–Bi": 3.83, "Bi–Pu": 3.83, "Pu–Pu": 3.83}, "lowest_mixture_of_other_formulas": [{"formula": "Bi2PuO6", "space_group": "Pca2_1", "share_of_atoms": 0.75, "formation_energy_eV_per_atom": -1.937, "structure_is_by_analogy": true}, {"formula": "PuO2", "space_group": "Fm-3m", "share_of_atoms": 0.25, "formation_energy_eV_per_atom": -3.581, "structure_is_from": "the Materials Project"}], "energy_above_that_mixture_meV_per_atom": 33}, "notes_on_the_results": {"notes": ["Through its 8 O, Bi shares edges with 4 Bi and 8 Pu. Through its 8 O, Pu shares edges with 8 Bi and 4 Pu.", "The formation energy is relative to rhombohedral Bi, distorted δ-Pu (not its usual form, antiferromagnetic in r²SCAN, unlike the real metal) and O₂ molecules.", "Learned potentials relaxed some other structures of this formula and put them higher, and DFT didn't calculate them. The nearest is in space group P2_1/c, and is estimated to lie about 160 meV per atom higher.", "The relaxed crystal is itself among the listed phases, one from OQMD.", "Its electrons could fill whole bands, but these overlap the next by at least 0.72 eV. r²SCAN puts the filled 5f levels of plutonium too high and the empty ones too low, which can close a gap, and then makes its magnetic order unreliable. Such salts are usually insulators, so the real crystal may well have a gap."]}, "run_times": {"relaxation_and_ground_state": ["r²SCAN single point, 5 runs (12 atoms, spin-polarised): from 20 s (75 k-points) to 98 s (600 k-points) on 4 vCPUs (Intel Xeon), summing to 3.4 min.", "r²SCAN single point, 6 runs (spin-polarised): from 39 s to 3.2 min (both of those: 24 atoms, 64 k-points, light settings) on 16 vCPUs (Intel Xeon), summing to 11 min.", "r²SCAN relaxation (12 atoms, 245 k-points, spin-polarised, 6 steps): 57 s on 4 vCPUs (AMD EPYC 9R45).", "r²SCAN relaxation, 2 runs (spin-polarised): 58 s (12 atoms, 147 k-points, 6 steps) and 7.5 min (24 atoms, 120 k-points, 8 steps) on 16 vCPUs (Intel Xeon).", "r²SCAN single point with band energies, 2 runs (12 atoms, 600 k-points, spin-polarised): 84 s (bands at 153 k-points) and 92 s (bands at 28 k-points) on 4 vCPUs.", "r²SCAN single point with density of states (12 atoms, 147 k-points, 1,176-point k-mesh for the density of states, spin-polarised): 31 s on 4 vCPUs (AMD EPYC).", "r²SCAN+SOC single point with density of states (12 atoms, 147 k-points, 1,176-point k-mesh for the density of states): 7.5 min on 4 vCPUs (Intel Xeon Platinum 8488C).", "Together these used 6.3 vCPU-hours."]}}